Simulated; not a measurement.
{"formula": "Pt0.25Ni0.75Te2", "space_group": "P-3m1", "property": "random alloy", "of": {"alloy": "Pt1-xNixTe2", "x": 0.75}, "method": {"name": "r²SCAN+rVV10 on a special quasirandom cell of 60 atoms, at 0 K and without the entropy of mixing", "program": "The DFT code, and icet 4.0 for the arrangement", "known_error": "We have no test on such alloys, and in our tests on eight alloys of two metals, the mixing energy missed the measured or fitted one by 17 meV per atom on average, and by 48 in Cu–Au."}, "notes": ["Neither end member was found to have moments, and the cell was calculated without spin.", "The distances are means over each shared site's 6 nearest atoms.", "The formation energy is relative to ferromagnetic fcc Ni, fcc Pt and trigonal Te."], "values": {"mixing_energy_meV_per_atom": 6.6, "interaction_parameter_eV_per_shared_site": 0.105, "formation_energy_eV_per_atom": -0.284, "density_g_per_cm3": 8.27, "volume_Å3_per_atom": 23.3, "volume_above_vegards_law_percent": 0.4, "mean_nearest_neighbour_distances_Å": {"Pt–Te": 2.68, "Ni–Te": 2.59}}, "structure": {"cell": {"a": 3.901, "c": 5.304}, "sites": [[{"Pt": 0.25, "Ni": 0.75}, "1a", 0, 0, 0], ["Te", "2d", "1/3", "2/3", 0.2483]], "relaxed_in": "r²SCAN+rVV10", "starting_structure": "one between the relaxed PtTe2 and NiTe2, both begun in the structure of PtTe2, which is a measured one from the Crystallography Open Database"}, "ground_state": {"method": "r²SCAN+rVV10", "program": "dft", "energy_above_hull_meV_per_atom": 7}, "notes_on_the_results": {"notes": ["The mixing energy takes the end members on the cell's own k-points, and would be 6.3 meV per atom with them on their usual meshes. In our tests on small cells of metals, the k-points left errors of up to 4 meV per atom in the mixing energy.", "The structure is the supercell's average, in PtTe2's symmetry, and the atoms lie up to 0.13 Å from its sites. A learned potential took the relaxation's first steps, and DFT finished it.", "Another structure of this formula, one from Alexandria in space group C2/m, lies 3 meV per atom above the crystal, which counts as a tie, and has nearly the same volume."]}, "run_times": {"this_property": ["r²SCAN+rVV10 single point, 11 runs: from 4 s (3 atoms, 144 k-points, spin-polarised) to 9 s (3 atoms, 486 k-points, spin-polarised, light settings) on 4 vCPUs, summing to 74 s.", "r²SCAN+rVV10 single point, 5 runs: from 7 s (6 atoms, 288 k-points, spin-polarised, light settings) to 4.8 min (60 atoms, 80 k-points) on 16 vCPUs (AMD EPYC), summing to 5.7 min.", "r²SCAN+rVV10 relaxation, 3 runs (3 atoms): from 8 s (486 k-points, 8 steps) to 58 s (3,757 k-points, 6 steps) on 4 vCPUs, summing to 79 s.", "r²SCAN+rVV10 relaxation, 4 runs (6 steps): from 16 s (3 atoms, 3,757 k-points) to 3.4 min (60 atoms, 36 k-points) on 16 vCPUs (AMD EPYC), summing to 4.5 min.", "r²SCAN+rVV10 single point with band energies, 2 runs (3 atoms, 800 k-points): 8 s (bands at 359 k-points) and 10 s (bands at 406 k-points) on 4 vCPUs (AMD EPYC).", "r²SCAN+rVV10 single point with density of states (3 atoms, 2,156 k-points): 14 s on 4 vCPUs (Intel Xeon Platinum 8488C).", "r²SCAN+rVV10+SOC single point with density of states (3 atoms, 2,156 k-points): 9 s on 16 vCPUs (AMD EPYC).", "The learned potential PET-OMat, first guess at the structure, which DFT may not use (3 atoms): 8 s on 4 vCPUs (Intel Xeon).", "The learned potential PET-MAD, relaxations of the shaken end members, with the choice of their supercell (60 atoms): 24 s on 4 vCPUs (Intel Xeon).", "icet and the learned potential PET-MAD, search for a special quasirandom structure, and its relaxation to start DFT from (60 atoms): 18 s on 4 vCPUs (Intel Xeon).", "Together these used 3.0 vCPU-hours.", "Of these, the runs added for a random alloy's supercell (methods run: r²SCAN+rVV10, a learned potential) used 3.0 vCPU-hours.", "A calculation may also rest on runs that weren't added for it.", "Its runs, timed or not, include those on its pure end members."]}}